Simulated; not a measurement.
{"property": "capture of carriers at a defect's level", "host": "wurtzite GaN", "formula": "GaN", "space_group": "P6_3mc", "defect": "Cd on a site of Ga next to a vacancy of Ga", "symbol": "Cd_Ga–v_Ga", "level": "(0/-1)", "method": "Every value is calculated by DFT, and not measured, in our plane-wave PAW DFT code. Each is under its method's name: the screened hybrid HSE06; DD-r²SCAN, which is r²SCAN with a share of 1/ε∞ = 0.184 of unscreened exact exchange; the middle-range hybrid HISS; or plain r²SCAN, whose gap is too narrow. The cell has 156 sites, on r²SCAN's lattice, with one mean-value k-point and smooth cutoffs centred on 480 eV (HSE06 and HISS) and 510 eV (DD-r²SCAN and r²SCAN). Each charge's start came from a search of many sites, shapes and spins in r²SCAN and HSE06, on an earlier build. HSE06 relaxed those starts. To find two states that a downhill path joins, one charge's structure is then given the other charge and relaxed. Each method relaxed both states at those spins, and followed each along the line through the minima, with closed shells kept unpolarised. Lower electronic states were searched for at both minima's structures, and not at the other points. The points take a looser SCF tolerance than the default, which moved a test's energy by under 0.2 meV. Where the carrier leaves its orbital on the defect, the difference of the two curves is extended as a straight line. Levels have Kumagai and Oba's correction (Phys. Rev. B 89, 195205), and count from that method's own band edges. The ions beyond the cell are added, as a second vibration that a point charge displaces, to the relaxation energies, Huang–Rhys factors, light, barriers and cross-sections. Cross-sections follow Alkauskas, Yan and Van de Walle (Phys. Rev. B 90, 075202), on each method's anharmonic curves. All take HSE06's electron–phonon coupling with the bands within 26 meV of the edge, uncorrected for the cell's charge, and a point charge's Sommerfeld factor at HSE06's harmonic mean mass. That analysis is by our own code. There is no spin–orbit coupling, dispersion term, vibrational entropy or narrowing of the gap by vibrations.", "lab_check": {"result": "This kind missed most of the marks that were set before it was compared with measurements. Only its levels passed. The figures are HSE06's, mostly for Si, Ge and GaN, and no gate oxide or silicon nitride was checked.", "levels": "Passed in HSE06 and DD-r²SCAN, and missed in the other two. 55 of 57 were found, and missed by 0.13 eV on average (10% of the gap), and by up to 0.67. DD-r²SCAN's missed by 0.13, HISS's by 0.18 and r²SCAN's by 0.28. Differences within a host missed by 0.14 eV, which is 90% of their mean size, though those over 0.2 eV had the right sign in 93% of pairs. The only three in oxides (Ga₂O₃ and ZnO) were all about 0.4 eV too shallow (34 to 71% of their depth). HSE06's gaps of GaN and AlN are 8% too narrow, and the other hybrids' 5 to 16% too wide. Oxides' gaps may be further off.", "relaxation_energies": "Missed. 20 were too large by 0.17 eV on average (53% of the measured mean), as an offset and not a factor, and the other hybrids' were larger still. In GaN about 0.07 eV of that comes from how the measured ones are defined. Changes within a host were good to 28%, and those over 0.1 eV had the right sign in 96% of pairs. Ten phonon energies were 37% too low, largely as they leave out the ions beyond the cell.", "light": "Missed. All 16 energies were too low, by 0.45 eV on average (17%; DD-r²SCAN's missed by 12% and HISS's by 11%) and by up to 1.3 in ZnO, though changes over 0.2 eV within a host all had the right sign. Ten widths in GaN were within 11% on average, but their order was unreliable.", "cross_sections": "Missed badly. 30 of 44 got a value. The 16 that release under three times their relaxation energy were off by a median factor of 10, and by up to 10⁵. The other 14 were off by a median factor of about 6,000, and by up to 10¹⁰ or more, nearly all too low, as were all 7 at attractive centres.", "barriers": "Missed. The cross-sections' own had a value for only 11, which missed by 0.02 eV on average, or as much as their size. Of the 16 classical barriers on the curves, 8 were under 0.1 eV, and the rest were 0.12 to 2.3 eV. So a high barrier or a small cross-section here doesn't show that the real capture is slow."}, "known_error": "A random sample, of 69 levels of 25 defects, was repeated in HSE06 in a cell about twice as large, at one k-point. In gaps over 2 eV the levels moved by 0.3% of the gap on average, the relaxation energies by 1.5% of their mean and the barriers by 5% of theirs. In narrower gaps those were 1.3%, 7% and 27%, the last mostly in a few cases. Cross-sections typically moved under twofold, but at worst by over 10⁵ (in Ge). By the later, fuller set of those repeats, about one in nine distances between the minima, and one in seven Huang–Rhys factors, moved by 10% or more. Searching 26 crossings in all coordinates changed their barriers by about 20% of their mean, and lowered 5 by over 0.1 eV. In a small cell, VASP's HSE06 repeated 172 sums of the two relaxation energies to 0.3% of their mean in the wider gaps, and to 0.5% in the narrower. In one more it ended in another electronic state, and was 55% higher. A barrier that rests on an extended curve is rough. Searching 61 defects again, with three times the random moves, found a lower state at 7 of their 183 stable charges (4%).", "definitions": "Q is the mass-weighted distance along the straight line from the higher charge's minimum (x = 0) to the lower's (x = 1). A charge's relaxation energy is its energy at the other's structure above its own minimum. Its phonon energy is from the cell's curvature along Q about that minimum, and its Huang–Rhys factor counts the phonons in its relaxation. A barrier on the curves is the least classical energy at which the two states meet, with the carrier at its band's edge. Tunnelling or a crossing off the line can make a real activation energy far lower, and a repulsive centre's field adds to it. Marcus's is (released − λ)²/4λ, for the mean relaxation energy λ, where the two are within twofold. A capture is inverted if it releases more than the final charge's relaxation energy. Light's energies are vertical ones, between the level and that band's edge. They're given where they lie in the gap and both charges keep the carrier on the defect, and don't show that it glows. A width is at half height, for a Gaussian. It takes one vibration along the line for all those in the cell, and so is narrower than they would give wherever soft and stiff ones both take part. A cross-section is for direct capture by many phonons alone, into one final structure, and is the coefficient over √(3kT/m), with the density-of-states mass. It leaves out capture through excited or hydrogen-like states, other vibrations, Auger capture and light, so a real one can be far larger. The carrier is taken to be in its band, though many oxides trap holes by themselves. A host's atom between the sites, with an empty site beside it, has sometimes just swung aside by about 1 Å, with its bonds whole. A small v is a vacancy.", "notes_with_values_in_HSE06_unless_they_name_another_method": ["Some of these results are doubtful; see the notes after them."], "band_gap_eV": {"HSE06": 3.21, "DD-r²SCAN": 3.69, "HISS": 4.06, "r²SCAN": 2.36}, "level_above_valence_band_eV": {"HSE06": 1.89, "DD-r²SCAN": 2.01, "HISS": 2.24, "r²SCAN": 1.25}, "distance_between_the_minima_u½Å": {"HSE06": 2.92, "DD-r²SCAN": 2.94, "HISS": 2.8, "r²SCAN": 2.9}, "longest_move_of_an_atom_Å": {"HSE06": 0.2, "DD-r²SCAN": 0.2, "HISS": 0.18, "r²SCAN": 0.2}, "part_of_each_relaxation_energy_from_ions_beyond_the_cell_eV": 0.14, "states": [{"charge": 0, "net_spin_μB": 0, "structure_in_HSE06": "One N lies between the sites, with 1 N at 1.23 Å and 2 Ga at 2.09 to 2.10 Å. One N lies between the sites, with 1 N at 1.23 Å and 2 Ga at 2.08 to 2.09 Å. One Cd lies on a 4-fold site of Ga, with 3 N at 2.13 to 2.16 Å. A 4-fold site of N is empty, 1.07 Å from the N, 2.24 Å from the N and 1.95 Å from the Cd. A 4-fold site of Ga is empty, 1.71 Å from the N, 1.69 Å from the N and 3.14 Å from the Cd. A 4-fold site of N is empty, 2.27 Å from the N, 1.09 Å from the N and 4.88 Å from the Cd.", "relaxation_energy_eV": {"HSE06": 1.0, "DD-r²SCAN": 1.02, "HISS": 1.12, "r²SCAN": 0.76}, "phonon_energy_meV": {"HSE06": 31, "DD-r²SCAN": 31, "HISS": 34, "r²SCAN": 29}, "Huang_Rhys_factor": {"HSE06": 29.0, "DD-r²SCAN": 30.0, "HISS": 30.0, "r²SCAN": 23.0}}, {"charge": -1, "net_spin_μB": 1, "structure_in_HSE06": "One N lies between the sites, with 1 N at 1.36 Å and 2 Ga at 2.00 Å. One Cd lies on a 4-fold site of Ga, with 4 N at 2.16 to 2.70 Å. A 4-fold site of Ga is empty, 1.63 Å from the N and 2.95 Å from the Cd. A 4-fold site of N is empty, 1.03 Å from the N and 4.68 Å from the Cd. The two empty sites are 1.95 Å apart. Those two atoms are 3.89 Å apart.", "relaxation_energy_eV": {"HSE06": 0.98, "DD-r²SCAN": 1.01, "HISS": 1.09, "r²SCAN": 0.87}, "phonon_energy_meV": {"HSE06": 28, "DD-r²SCAN": 29, "HISS": 31, "r²SCAN": 27}, "Huang_Rhys_factor": {"HSE06": 31.0, "DD-r²SCAN": 32.0, "HISS": 32.0, "r²SCAN": 29.0}}], "electron_capture": {"reaction": "Cd_Ga–v_Ga(0) + e⁻ → Cd_Ga–v_Ga(-1)", "centre": "neutral", "energy_released_eV": {"HSE06": 1.32, "DD-r²SCAN": 1.68, "HISS": 1.82, "r²SCAN": 1.11}, "barrier_on_the_curves_eV": {"HSE06": 0.04, "r²SCAN": 0.02}, "Marcus's_barrier_eV": {"HSE06": 0.03, "DD-r²SCAN": 0.11, "HISS": 0.11, "r²SCAN": 0.03}, "emitted_light_eV": {"HSE06": 0.35, "DD-r²SCAN": 0.67, "HISS": 0.73, "r²SCAN": 0.24}, "its_width_at_0_K_eV": {"DD-r²SCAN": 0.45, "HISS": 0.48}, "absorbed_light_that_frees_the_carrier_eV": {"HSE06": 2.32, "DD-r²SCAN": 2.7, "HISS": 2.94, "r²SCAN": 1.88}, "doubts_on_the_cross_section": "The coupling is that of one of several orbitals of nearly the same energy, so the carrier's own may differ. With the coupling at Cd_Ga–v_Ga(0) instead, HSE06 gives 2.7e-17 cm².", "direct_multiphonon_cross_section_at_300_K_cm²": {"HSE06": 3.1e-16, "DD-r²SCAN": 2.7e-17, "HISS": 1.9e-17, "r²SCAN": 5e-16}, "its_range_among_the_hybrids_in_decades": 1.2, "in_HSE06": {"coupling_eV_per_u½Å": 0.0088, "coupling_taken_at": "Cd_Ga–v_Ga(-1)", "Sommerfeld_factor_at_300_K": 1.0, "coefficient_at_300_K_cm³_per_s": 8.2e-09, "cross_section_cm²": {"150 K": 3.4e-16, "450 K": 3e-16}, "its_activation_energy_near_300_K_eV": 0.0}}, "hole_capture": {"reaction": "Cd_Ga–v_Ga(-1) + h⁺ → Cd_Ga–v_Ga(0)", "centre": "attractive", "energy_released_eV": {"HSE06": 1.89, "DD-r²SCAN": 2.01, "HISS": 2.24, "r²SCAN": 1.25}, "barrier_rests_on_an_extended_curve_in": "HSE06, DD-r²SCAN and HISS", "barrier_on_the_curves_eV": {"HSE06": "0.2 to 0.3, by where the extension begins", "DD-r²SCAN": "0.2 to 0.4, by where the extension begins"}, "Marcus's_barrier_eV": {"HSE06": 0.2, "DD-r²SCAN": 0.24, "HISS": 0.29, "r²SCAN": 0.06}, "emitted_light_eV": {"HSE06": 0.89, "DD-r²SCAN": 0.99, "HISS": 1.12, "r²SCAN": 0.49}, "its_width_at_0_K_eV": {"HSE06": 0.44, "DD-r²SCAN": 0.44, "HISS": 0.48, "r²SCAN": 0.35}, "absorbed_light_that_frees_the_carrier_eV": {"HSE06": 2.87, "DD-r²SCAN": 3.02, "HISS": 3.33, "r²SCAN": 2.12}, "doubts_on_the_cross_section": "An attractive centre often captures much faster through its hydrogen-like states.", "direct_multiphonon_cross_section_at_300_K_cm²": {"HISS": 4.3e-18, "r²SCAN": 5.5e-16}, "in_HSE06": {"coupling_eV_per_u½Å": 0.0063, "coupling_taken_at": "Cd_Ga–v_Ga(0)", "Sommerfeld_factor_at_300_K": 12.0}}, "agreement_between_methods": {"the_level_lies": {"in the gap's upper half": "HSE06, DD-r²SCAN, HISS and r²SCAN"}, "the_lower_barrier_on_the_curves_is": {"the electron's": "HISS and r²SCAN"}, "the_electron's_capture_is": {"inverted": "HSE06, DD-r²SCAN, HISS and r²SCAN"}, "the_hole's_capture_is": {"inverted": "HSE06, DD-r²SCAN, HISS and r²SCAN"}, "range_of_λ_among_the_hybrids_as_percent_of_its_mean": 11}, "atoms_in_HSE06": {"orbital_that_takes_the_carrier": "By Löwdin's projections at x = 0.5 and one k-point, which can make like atoms differ, it has 39% on N2 (mostly p) and 38% on N1 (mostly p), and 2% on the half of the atoms that is furthest from the defect.", "bonds_and_near_distances_that_change_most_Å_from_0_to_-1": ["N1–N2 1.230 → 1.359", "N1–Ga4 2.103 → 1.997", "N2–Ga2 2.092 → 1.996", "Ga3–N1 2.093 → 1.998", "Ga1–N2 2.081 → 1.995", "N7–Cd1 2.164 → 2.224", "N4–N3 3.417 → 3.476"], "shortest_distances_between_a_vacancy's_neighbours_Å": ["N–N 1.23 → 1.36 (3.18 in the perfect crystal)", "N–N 3.30 → 3.28 (3.18 in the perfect crystal)", "N–N 3.31 → 3.31 (3.18 in the perfect crystal)", "N–N 3.31 → 3.31 (3.18 in the perfect crystal)", "N–N 3.32 → 3.33 (3.18 in the perfect crystal)", "N–N 3.42 → 3.48 (3.18 in the perfect crystal)"], "columns": "atom | place at x = 0, in Å from the defect's middle | move to x = 1, in Å | moments at x = 0 and 1, in μB | Bader charges likewise", "nearest_atoms": ["Cd1 | -0.62 -2.65 0.55 | 0.05 0.19 -0.04 | 0.00 0.03 | 1.01 1.04", "N1 | -0.54 0.19 -0.41 | -0.01 -0.10 0.05 | 0.00 0.35 | -0.59 -0.87", "N2 | 0.08 1.26 -0.41 | 0.06 0.00 0.06 | 0.00 0.42 | -0.58 -0.84", "N3 | 0.86 0.10 2.58 | 0.01 -0.01 0.05 | 0.00 0.00 | -1.66 -1.66", "Ga1 | 0.89 1.82 -2.24 | -0.04 -0.02 0.10 | 0.00 0.02 | 1.66 1.66", "N4 | 2.59 -0.90 -0.20 | 0.03 -0.03 0.00 | 0.00 0.00 | -1.66 -1.66", "Ga2 | -0.88 2.84 0.57 | 0.05 -0.07 -0.04 | 0.00 0.02 | 1.65 1.66", "Ga3 | -0.62 -0.79 -2.26 | -0.02 0.04 0.08 | 0.00 0.02 | 1.65 1.66", "Ga4 | -2.39 0.24 0.58 | 0.07 -0.01 -0.05 | 0.00 0.02 | 1.64 1.65", "N5 | 1.09 -3.67 -0.21 | -0.01 0.01 0.01 | 0.00 0.01 | -1.64 -1.65", "N6 | -0.70 -2.63 2.68 | 0.00 0.00 -0.02 | 0.00 0.01 | -1.64 -1.65", "N7 | -2.42 -3.61 -0.19 | 0.04 0.03 0.01 | 0.00 0.00 | -1.64 -1.65", "Ga5 | 2.80 2.99 0.65 | -0.04 -0.04 -0.01 | 0.00 0.01 | 1.60 1.60"]}, "curves_in_HSE06": {"columns": "x | Q in u½Å | the cell's energy in eV above its own minimum, of Cd_Ga–v_Ga(0) | of Cd_Ga–v_Ga(-1). Brackets mark a point that the curve leaves out, as one charge's electrons are changing their state there or before it, and a dash one that wasn't obtained.", "points": ["-1.47 | -4.29 | 2.634 | –", "-1.12 | -3.26 | 1.426 | –", "-0.76 | -2.22 | 0.621 | (2.418)", "-0.39 | -1.14 | 0.155 | 1.590", "0.00 | 0.00 | 0.000 | 0.835", "0.25 | 0.73 | 0.059 | 0.469", "0.50 | 1.46 | 0.228 | 0.208", "0.75 | 2.19 | 0.497 | 0.052", "1.00 | 2.92 | 0.855 | 0.000", "1.41 | 4.13 | (1.543) | 0.139", "1.86 | 5.43 | (2.322) | 0.600", "2.31 | 6.74 | (3.151) | 1.401", "2.78 | 8.13 | – | 2.207"]}, "host_crystal": {"primitive_cell_Å": ["3.1839 0.0000 0.0000", "-1.5920 2.7574 0.0000", "0.0000 0.0000 5.1846"], "supercell_matrix": [[3, -1, 1], [-2, -3, 2], [1, -2, -2]], "nearest_image_Å": 12.6, "means_over_directions_in_r²SCAN": {"optical_permittivity": 5.43, "static_permittivity": 9.95, "mean_longitudinal_optical_phonon_meV": 91}, "masses_of_one_band_and_valley_in_HSE06": {"electron": {"density_of_states": 0.2, "harmonic_mean": 0.2}, "hole": {"density_of_states": 1.4, "harmonic_mean": 0.51}}}, "notes_on_the_results": {"notes_with_values_in_HSE06_unless_they_name_another_method": ["The search for starts, in HSE06 or r²SCAN, met a state a little under its own lowest Cd_Ga–v_Ga(0), at this charge or another, in which the host had rearranged further or another defect had formed. That state wasn't taken as a start.", "At the other charge's structure Cd_Ga–v_Ga(0) has a lower electronic state than the one whose values are given: by 0.14 eV in DD-r²SCAN (net spin 0 μB), 0.07 eV in HISS (net spin 2 μB) and 0.14 eV in r²SCAN (net spin 0 μB).", "This Cd_Ga–v_Ga(-1) lies 0.18 eV above the lowest that was found at that charge, which has a net spin of 3 μB against this one's 1. The level between the two charges' lowest states is at 1.71 eV from the valence band's edge.", "One carrier changes the net spin by only 1 μB, so no single capture joins the two charges' lowest states.", "In DD-r²SCAN the range of the hole's barrier includes an extension from a point at which two orbitals seem to mix, which tends to be too high."]}, "run_times": ["HSE06 relaxation and search for lower electronic states in our DFT code, 4 runs (155 atoms): 22 to 36 s each on one H100.", "HSE06 in our DFT code: both charges' relaxations, the points of both curves, and the searches for lower electronic states (155 atoms): 175 s on one H100.", "HSE06 relaxation of the perfect supercell, and band edges in the primitive cell, in our DFT code (156 atoms): 19 s on one H200.", "HSE06 electron–phonon couplings with the band edges in our DFT code (155 atoms): 122 s on one H100.", "DD-r²SCAN in our DFT code: both charges' relaxations, the points of both curves, and the searches for lower electronic states (155 atoms): 265 s on one H100.", "DD-r²SCAN relaxation of the perfect supercell, and band edges in the primitive cell, in our DFT code (156 atoms): 17 s on one H200.", "HISS in our DFT code: both charges' relaxations, the points of both curves, and the searches for lower electronic states (155 atoms): 296 s on one H100.", "HISS relaxation of the perfect supercell, and band edges in the primitive cell, in our DFT code (156 atoms): 28 s on one H200.", "r²SCAN in our DFT code: both charges' relaxations, the points of both curves, and the searches for lower electronic states (155 atoms): 1,320 s on 32 vCPUs (AMD EPYC 9755).", "r²SCAN relaxation of the perfect supercell, and band edges in the primitive cell, in our DFT code (156 atoms): 12 s on one H200."]}